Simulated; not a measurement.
{"what": "Modifying a surface, as before an etch: added HCl, on Si(111), with one H on each top Si atom", "coverage": "3 HCl molecules in the cell, which is 2.6 per nm², or 1/3 for each (1×1) cell of the unreconstructed face", "series": "The coverage changes, through 1, 2, 3, 4 and 6 in the cell.", "method": "Plane-wave PAW DFT in our DFT code, with a smooth cutoff centred on 570 eV, a Γ-centred 3×3 mesh, a dipole correction, and Gaussian smearing of 0.02 eV, extrapolated to zero. Slabs and gases were relaxed in r²SCAN+rVV10. RPBE, rev-vdW-DF2 and HSE06 are single points on the r²SCAN+rVV10 structures and lattice, and of those only rev-vdW-DF2 has dispersion. The cell keeps the untreated lattice, so a modified layer can be strained. Energies have no zero-point, thermal or spin–orbit terms, and none is a barrier. Each slab's energy had a search for lower electronic states, spin-polarised ones included (a lighter one in HSE06). Each gas is the lowest of a few shapes, in each functional's own lowest spin, which needn't be the measured ground state.", "starting_surface": "H₁₈Si₅₄, over 115.2 Å². The slab was cut from the bulk crystal, with 3 bilayers and an H-capped back. The lowest bilayer and its H are held.", "search": "Basin hopping with short anneals, on the learned potentials PET-MAD-XS and PET-MAD-S (1.6), which have no spin, tried 8,599 structures, with the added atoms on the surface, in its bonds and beneath it. From the lowest, 400 more were tried on another learned potential. In at least one round the lowest there didn't count, as part of its layer had come off or stood too high. The lowest structures on like materials, at a neighbouring coverage (after a further search) and with other added elements were also tried here, first on a learned potential. The structure shown was missed by this coverage's own search, and made from the lowest with another element in the added one's place. The surface's own atoms could move, but none was added or lost. A structure didn't count if a molecule had come off (but for a hydride that hydrogen bonds hold), if two like added atoms had bonded, if one lay among the held atoms, or if it stood over 6 Å above the starting top. DFT calculated 21 of them and relaxed 16, with PET-MAD-S choosing the optimiser's steps. The lowest in this cell needn't be the real surface's form, nor one that it can reach.", "known_errors": "This kind's check against measurements passed for structures, and missed for energies and levels. In r²SCAN+rVV10, 25 bond lengths of adatoms on metals, Si and Ge were off by a mean 1.3% (0.03 Å), and the commonest site was right in all 30 layers, though for I on Ni(100) the lowest structure was a rebuilt one, and not the measured overlayer. It overbound H, O, Cl and I on metals by a mean 12% of the bond to the free atom (0.41 eV in 14 cases, against a mark of 8%), and by 28% in the four with a halogen. On those 14, rev-vdW-DF2 erred by 12% and RPBE by 5%. They take the lowest calculated coverage, which can be below the measured one. In r²SCAN+rVV10, eight changes of a work function, ionisation energy or electron affinity were off by a mean 38% (0.51 eV, against a mark of 25%), and 11 of 12 measured signs were right. The largest error was 87% (2.6 eV), for O on diamond, where the search found a rebuilt layer that the real surface needn't have. No binding energy was checked on a semiconductor. Against nine measured enthalpies of reactions among main-group gases, the bare electronic energies were off by a mean 2% (0.16 eV) in r²SCAN+rVV10, 8% in RPBE, 5% in rev-vdW-DF2 and 2% in HSE06. Against four of tungsten's fluorides, which also lack spin–orbit coupling, r²SCAN+rVV10 overbound by a mean 7% (0.9 eV). Removal energies haven't been checked against measurements, and aren't etch rates. They can jump by several eV between coverages, with how well the hole heals. Of about 1,600 whose remaining atoms another calculation also reached, a fifth were over 10% lower with the rest in its lowest known form. RPBE's removal energies can be far below the others'. In one test each on Si, TiN and HfO₂, relaxing the slabs in RPBE at its own volume raised them by 1, 5 and 19% (up to 0.65 eV), which closed under a fifth of that difference. A second search, twice as hard and from another seed, ended over 0.05 eV a cell above or below the first in 3 of 78 plain overlayers, and in 33 of 76 rebuilt layers. Those 33 differed by a median 3% of the mean reaction energy (0.04 eV), and four by over 10%. On the same structures and one k-point, VASP differed from our DFT code by a mean 0.7% in both 173 reaction energies (0.01 eV) and 100 removal energies (0.03 eV). Lower structures can still have been missed. A rebuilt layer's shift of levels depends on the structure that its search ended in, which all the methods share. In 76 such layers a second search moved it by a mean 22% (0.24 eV) in r²SCAN+rVV10, and by up to 2 eV, with a change of sign. It moved 78 plain overlayers' shifts by a mean 4%, and seven of those by 0.05 to 0.5 eV.", "lowest_structure_in_r²SCAN+rVV10": "Back bonds broken in the cell: 3. Added atoms that lie beneath a neighbour: 0. Atoms other than H, N, O, S and halogens that lie over 1.2 Å from the starting places that they best match: 1 Si (up to 4.0 Å; 1 lifted by over 1.5 Å, and at most 3.2). Still whole: 0 of the 3 HCl.", "reaction_energies_eV (negative is downhill)": [{"reaction": "HCl(g) → HCl(surface, split or whole)", "mean_from_the_starting_surface": {"r²SCAN+rVV10": -0.67, "RPBE": -0.26, "rev-vdW-DF2": -0.61, "HSE06": -0.45}, "methods_on_its_sign": "they agree", "mean_from_2_to_3_in_the_cell": {"r²SCAN+rVV10": -1.01, "RPBE": -0.59, "rev-vdW-DF2": -0.95, "HSE06": -0.74}}], "taking_off_an_atom": {"about": "The energy to take one atom of the surface into the gas, alone or with ligands from within 5 Å. PET-MAD-S ranked up to 12 unlike atoms that have enough within that reach, mostly with only their own and the nearest others, and DFT relaxed what the easiest of those left behind. That had no further search, so each value is an upper bound on its reaction's energy in this cell. A lone atom was taken from a modified site. Bonds and moves are net changes, since a like atom can drop into the hole. Only these products were tried.", "from_this_surface": [{"leaves_as": "SiCl₃(g)", "its_unpaired_electrons_in_r²SCAN+rVV10": 1, "energy_eV": {"r²SCAN+rVV10": 2.9, "RPBE": 2.06, "rev-vdW-DF2": 2.92, "HSE06": 2.59}, "methods_on_the_sign": "they agree", "bonds_cut": {"Si–Si": 1}, "its_ligands": "It had 3 of its 3 ligands already.", "atoms_tried": 2, "largest_move_of_the_rest_Å": 2.09}, {"leaves_as": "SiCl₂(g)", "its_unpaired_electrons_in_r²SCAN+rVV10": 0, "energy_eV": {"r²SCAN+rVV10": 1.96, "RPBE": 1.06, "rev-vdW-DF2": 1.66, "HSE06": 1.54}, "methods_on_the_sign": "they agree", "bonds_cut": {"Si–Si": 1, "Si–Cl": 1}, "net_bonds_gained_by_the_rest": {"Si–Cl": 1}, "its_ligands": "It had 2 of its 2 ligands already.", "atoms_tried": 3, "largest_move_of_the_rest_Å": 1.72}], "from_the_starting_surface": [{"leaves_as": "SiH(g)", "its_unpaired_electrons_in_r²SCAN+rVV10": 1, "energy_eV": {"r²SCAN+rVV10": 6.97, "RPBE": 5.94, "rev-vdW-DF2": 6.39, "HSE06": 6.96}, "methods_on_the_sign": "they agree", "bonds_cut": {"Si–Si": 3}, "its_ligands": "It had 1 of its 1 ligand already.", "atoms_tried": 2, "largest_move_of_the_rest_Å": 0.11, "doubts": ["Some of these results are doubtful; see the notes after them."], "notes_on_the_results": {"doubts": ["It has little or no gap in r²SCAN+rVV10, and the mesh was chosen for a slab with one."]}}]}, "the_modified_layer": {"about": "All in r²SCAN+rVV10, as means over each group. For the surface's own atoms, two numbers are the values before and after the modification. Bonds are judged by distance. A back bond joins two of the starting surface's atoms, other than H and terminal groups, and counts as broken once it's 25% longer or another atom has gone into it. ICOHP (more negative for a stronger covalent bond, and not a bond energy) and the bond order ICOBI come from our DFT code's own, still provisional projection, and compare only between bonds of the same elements. Bader's charges are left out where their basins are in doubt. Löwdin's depend on the projection, and show only trends.", "added_atoms": [{"atoms": "3 Cl, bonded to 1 Si", "height_over_those_Å": 0.75, "Bader_charge_e": -0.77, "Löwdin_charge_e": -0.21, "Cl–Si": {"length_Å": 2.049, "ICOHP_eV": -7.26, "ICOBI": 0.89}}, {"atoms": "3 H, bonded to 1 Si", "height_over_those_Å": 0.68, "Bader_charge_e": -0.67, "Löwdin_charge_e": -0.07, "H–Si": {"length_Å": 1.48, "ICOHP_eV": -6.23, "ICOBI": 0.93}}], "lowest_and_highest_added_atom_over_the_starting_top_Å": [-3.19, 1.88], "mean_distance_to_the_nearest_like_added_atom_Å": {"H": 2.12, "Cl": 3.3}, "the_surface's_atoms": [{"atoms": "1 lifted Si, bonded to 3 Cl of the added atoms", "rise_Å": 3.25, "Bader_charge_e": [-0.01, 1.84], "change_of_Löwdin_charge_e": 0.9, "back_bonds_an_atom": {"before": 4.0, "kept": 1.0, "broken": 3.0}, "kept_back_bonds": {"to": "Si", "length_Å": [2.346, 2.338], "ICOHP_eV": [-5.55, -5.63], "ICOBI": [0.938, 0.879]}}, {"atoms": "3 Si, bonded to 1 H of the added atoms", "rise_Å": 0.19, "Bader_charge_e": [0.45, 1.15], "change_of_Löwdin_charge_e": 0.12, "back_bonds_an_atom": {"before": 3.3, "kept": 2.3, "broken": 1.0}, "kept_back_bonds": {"to": "Si", "length_Å": [2.35, 2.34], "ICOHP_eV": [-5.54, -5.59], "ICOBI": [0.932, 0.944]}}], "broken_back_bonds_in_the_cell": 3}, "levels_eV": {"about": "The edges are the highest filled and lowest empty levels on the mesh, from the vacuum over the top face. The whole slab's are often states of its untreated back, so the upper half's take only levels with a third or more of their weight above about the starting slab's middle, and can jump by 1 eV or more as a level crosses that share. They are a thin slab's, which may be surface states, and aren't the bulk's ionisation energy or electron affinity.", "edges": {"r²SCAN+rVV10": {"before": {"whole_slab": [-4.92, -3.63], "upper_half": [-4.92, -3.63]}, "after": {"whole_slab": [-5.33, -3.94], "upper_half": [-5.33, -3.94]}}, "HSE06": {"before": {"whole_slab": [-5.15, -3.44], "upper_half": [-5.15, -3.44]}, "after": {"whole_slab": [-5.6, -3.78], "upper_half": [-5.6, -3.78]}}}, "rise_of_the_vacuum_level_over_the_held_atoms'_potential": {"r²SCAN+rVV10": 0.38, "RPBE": 0.37, "rev-vdW-DF2": 0.37, "HSE06": 0.41}}, "other_structures": {"others_that_r²SCAN+rVV10_relaxed_to_within_0.01_to_0.2_eV_a_cell": 1, "some_with_other_sites_or_bonds (which needn't be the next lowest)": [{"r²SCAN+rVV10_energy_above_this_one_eV_a_cell": 0.2, "added_atoms": "3 Cl bonded to 1 Si; 3 H bonded to 1 Si. Broken bonds of the surface's own: 4. New ones: 1."}]}, "structure": {"about": "Relaxed in r²SCAN+rVV10, in Cartesian Å, and without its 27 deepest atoms.", "cell": [[11.531, 0.0, 0.0], [-5.766, 9.986, 0.0], [0.0, 0.0, 30.0]], "added": ["Cl 4.02 6.79 13.91", "Cl 7.32 6.76 13.70", "Cl 5.70 9.63 13.69", "H -2.88 8.32 11.14", "H 1.93 0.00 11.12", "H -3.74 8.94 8.84"], "others": ["Si 5.63 7.69 13.02", "H 1.93 2.14 12.17", "H -1.02 7.25 12.17", "H 9.53 1.16 12.03", "H 7.70 4.34 12.03", "H 5.77 1.11 12.03", "H 3.85 4.37 12.01", "H 1.86 7.81 12.01", "H -0.05 4.41 12.01", "Si -1.63 7.59 10.86", "Si 1.92 1.45 10.85", "Si 5.60 7.67 10.68", "Si 9.58 1.12 10.54", "Si 7.68 4.41 10.54", "Si 5.76 1.10 10.53", "Si 3.84 4.41 10.52", "Si 1.89 7.77 10.52", "Si -0.03 4.42 10.51", "H -4.68 8.40 10.40", "Si 5.75 5.52 9.79", "Si 3.81 8.88 9.79", "Si 1.90 5.54 9.78", "Si -0.02 2.20 9.78", "Si -1.94 5.54 9.78", "Si -0.02 8.88 9.76", "Si 3.84 2.21 9.76", "Si 7.67 2.21 9.74", "Si 5.76 5.56 7.43", "Si 3.85 8.87 7.43", "Si 1.92 5.55 7.43", "Si 0.00 2.21 7.42", "Si -1.93 5.55 7.42", "Si -0.01 8.87 7.41", "Si 3.83 2.22 7.41", "Si 7.68 2.21 7.40", "Si -3.82 8.89 7.35", "Si -1.92 3.33 6.64", "Si 3.84 6.65 6.64", "Si 1.92 9.98 6.63", "Si 5.76 3.33 6.63", "Si 0.00 6.65 6.63", "Si 1.92 3.33 6.63", "Si 5.76 9.99 6.63", "Si 7.69 6.66 6.63", "Si 3.86 0.01 6.61"]}, "beyond_DFT": {"method": "The RPA is exact exchange and the random-phase approximation's correlation on PBEsol's orbitals, in our DFT code, as single points without spin on the r²SCAN+rVV10 structures, and rSE adds renormalised single excitations. The slabs have one shifted k-point, or 2×2 where that needed a large correction, and 10 Å or more of vacuum, and the response a cutoff of 200 eV, with our DFT code's own corrections for the mesh and that cutoff. A 2×2 mesh moved three such energies by at most 2%, and six with large corrections by 1 to 22% (about 0.02 eV at most). 400 eV moved three on Si(100) by about 1%. These values haven't been checked against measurements.", "k_mesh": "2×2", "reaction": "HCl(g) → HCl(surface, split or whole)", "mean_from_the_starting_surface_eV": {"RPA": -0.53, "RPA+rSE": -0.69}}, "run_times": ["r²SCAN+rVV10 relaxation of the starting surface in our DFT code, with other functionals' single points (72 atoms): 305 s on 16 vCPUs (AMD EPYC).", "r²SCAN+rVV10 relaxations of a gas in our DFT code, with other functionals' single points, 4 runs (2 to 4 atoms): 291 to 682 s each on 8 vCPUs (AMD EPYC).", "relaxations with the treatment undone, on the learned potential PET-MAD-S (1.6): 19 s on 16 vCPUs (AMD EPYC).", "r²SCAN+rVV10 relaxations of the surfaces that products leave behind, in our DFT code, with other functionals' single points, 2 runs (70 to 74 atoms): 1,516 to 1,548 s each on 16 vCPUs (AMD EPYC).", "HSE06 single points in our DFT code, from r²SCAN+rVV10's states (70 atoms): 48 s on one H200.", "a look for atoms to remove, on the learned potential PET-MAD-S (1.6), 2 runs: 21 to 27 s each on 16 vCPUs (AMD EPYC, Intel Xeon).", "basin hopping on the learned potentials PET-MAD-XS and PET-MAD-S (1.6), 4 runs (78 atoms): 853 to 1,801 s each on 16 vCPUs (AMD EPYC).", "random changes to structures, with no calculation, 2 runs: 4 s each on 4 vCPUs (AMD EPYC).", "relaxations with a learned potential, and not DFT, 5 runs (78 atoms): 1 to 33 s each on one shared H100.", "r²SCAN+rVV10 relaxations of a coverage's candidates in our DFT code, with other functionals' single points, 2 runs (78 atoms): 254 to 1,004 s each on 16 vCPUs (AMD EPYC).", "HSE06 single points in our DFT code, from r²SCAN+rVV10's states (78 atoms): 58 s on one H100.", "the RPA on PBEsol's orbitals, in our DFT code, 4 runs (2 to 78 atoms): 12 to 160 s each on one H100.", "the RPA on PBEsol's orbitals, in our DFT code (72 atoms): 31 s on one H200."]}